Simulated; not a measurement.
{"formula": "BaNi3Cu2", "space_group": "P6/mmm", "property": "electric field gradients and quadrupole couplings", "method": {"name": "r²SCAN", "program": "our DFT code", "known_error": "In our tests on 74 crystals, none a known magnet or with a U, 83 quadrupole couplings lay typically 10% from the measured ones, but small ones can be far off, and in four salts with nearly degenerate d orbitals Fe's Mössbauer splittings were mostly 1.6 to 3 times too large."}, "notes": ["The gradients are for atoms at rest. Vzz is the tensor's principal value of largest size. A coupling is the size of eQVzz/h, for the isotope's tabulated quadrupole moment Q (Stone, IAEA, INDC(NDS)-0833, 2021).", "The gradient at Ni is less sure than the known error says. In our repeats of gradients over 0.3 × 10²¹ V/m² that passed our other checks, our DFT code's and VASP's sizes differed by over a quarter at 17 of 48 sites of Ni and 12 of 44 of Ir, against 4% of all others.", "The gradients are those of the magnetic state, whose order, uneven filling of the orbitals or slight distortion can give a site a gradient or an asymmetry that the structure's symmetry forbids. Where it makes a site's atoms differ, the largest is given. An NQR line leaves out the hyperfine field of that order, which would split it."], "caution": "Some of these results are doubtful; see the notes after them.", "values": {"sites": {"Ba": {"Vzz_1e21_V_per_m2": 9.31, "asymmetry": 0.0, "isotope": "137Ba", "quadrupole_coupling_size_MHz": 53.1, "highest_NQR_line_MHz": 26.6}, "Ni": {"Vzz_1e21_V_per_m2": 2.61, "asymmetry": 0.69, "isotope": "61Ni", "quadrupole_coupling_size_MHz": 10.2, "highest_NQR_line_MHz": 5.5}, "Cu": {"Vzz_1e21_V_per_m2": -6.38, "asymmetry": 0.0, "Vzz_axis": "along c", "isotope": "63Cu", "quadrupole_coupling_size_MHz": 33.9, "highest_NQR_line_MHz": 17.0}}}, "structure": {"cell": {"a": 5.213, "c": 3.907}, "sites": [["Ba", "1a", 0, 0, 0], ["Ni", "3g", 0.5, 0, 0.5], ["Cu", "2c", "1/3", "2/3", 0]], "relaxed_in": "r²SCAN", "starting_structure": "a calculated one from the Alexandria database"}, "ground_state": {"method": "r²SCAN", "program": "our DFT code", "energy_above_hull_meV_per_atom": 93, "magnetic_order": "ferromagnetic", "kind_of_order_is_decided_in_this_method": false}, "notes_on_the_results": {"notes": ["By Löwdin's projections, Cu's d orbitals hold 9.74 electrons, and dxy + dx²−y² − (dxz + dyz)/2 − dz² is +0.04, with z along the axis of Vzz. These counts move charge from anions to cations, so they compare only between sites with like neighbours, and to about 0.03 electron. A positive imbalance makes Vzz more positive, but uneven p orbitals, which aren't counted, often outweigh it.", "At Ba and Ni, a coarser mesh of k-points may change the gradient by up to a quarter, or by 0.04 × 10²¹ V/m² where it is small.", "The remaining notes are on the crystal's structure and ground state.", "The magnetic order is undecided, since the lowest states are too close to rank with confidence. DFT often gives a metal weak moments that the real one lacks, so this one's may not be real."]}, "run_times": {"this_property": ["Our DFT code, r²SCAN single point with electric field gradients (6 atoms, 5,376 k-points, spin-polarised): 61 s on 16 vCPUs (AMD EPYC).", "Our DFT code, r²SCAN single point with electric field gradients (6 atoms, 2,304 k-points, spin-polarised): 2.0 min on 4 vCPUs (AMD EPYC).", "Our DFT code, r²SCAN single point (6 atoms, 1,400 k-points, spin-polarised): 92 s on 4 vCPUs (AMD EPYC).", "Together these used 30 vCPU-minutes."]}}